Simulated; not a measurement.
{"material": "amorphous Ca₀.₉Sc₀.₁O₁.₀₅ on Ge", "family": "amorphous insulators on silicon, germanium and other cubic channels", "design": {"channel": "Ge", "host": "Ca", "guest": "Sc", "share": 0.1, "nitrogen": 0}, "what": "one periodic stack of amorphous Ca₀.₉Sc₀.₁O₁.₀₅ and Ge(001), with two interfaces", "formula": "Ca59Sc6Ge88O84", "method": "A stack is periodic, with two abrupt interfaces on Ge(001), and has no native oxide, interlayer, hydrogen or fixed charge. The insulator has just enough extra anions to take the electrons of the faces' cut bonds. The insulator was melted and quenched between the faces by the learned potential PET-MAD, with every mass set to 25 u, under restraints that keep the channel whole, its back bonds free of anions, the anions apart and the film unpolarised. Then r²SCAN relaxed it for up to about eight steps at one k-point, with the channel's inner planes held, and lined up the two sides by the potentials at their atoms. The insulator's edges are medians over 6 cells of the glass alone, which PET-MAD quenched and r²SCAN relaxed. They are from PBE0 with 1/ε∞ of exact exchange, in one snapshot of PET-MAD's zero-point and 300 K vibrations. The channel's edges are HSE06's at r²SCAN's lattice, with the valence edge raised as spin–orbit coupling raises r²SCAN's. The code is our DFT code, but for the channel's lattice and spin–orbit shift and the glass's ε∞, which are VASP's.", "check_against_measurements": {"summary": "This method failed its check, against internal photoemission from one group on 12 channels and photoemission from seven groups on silicon. Between channels, a change in the insulator's conduction edge over the channel's valence edge was 0.68 eV off (root mean square), where 0.5 was allowed and predicting no change gives 0.70. A change of insulator was 0.69 eV off for electrons, against 0.64, and 0.87 for holes, against 0.92. Without silica, both were about twice as far off as predicting no change. Against internal photoemission, the conduction edges of insulators other than silica lay 0.5 eV too low on silicon, on average, and 0.5 eV too high on germanium. Barriers for holes were 0.7 eV too high on average, and Al₂O₃'s and HfO₂'s on silicon 0.9 to 2.3 eV too high. Nine of the alloy channels weren't compared, SiGe among them. The channel's gap, which the barrier for electrons subtracts, is unchecked, as are the density, the permittivity and the bonds.", "properties": {}}, "caveats": ["The potential feels no long-range field, and it sets where the ions near the interface end up, and so the interface's dipole. Melting eight pairs again in r²SCAN moved their mean barriers by up to 0.7 eV, and the standard errors leave that out.", "A stack has a gap if r²SCAN gives it over 0.3 eV at its one k-point. The others are averaged in, and the mean is unsound if they are the majority.", "By our own rule, a cell is partly crystallised if its cations' strongest Bragg peak is over half a perfect crystal's. Glassy ones have 0.15 to 0.4 of it, and some lie between.", "The hybrid's gaps of these glasses can miss those of real films by about 2 eV either way. Silica's is 9.9 eV against a measured 8.9 (Afanas'ev and Stesmans, 2000)."], "this_stack": {"electron_barrier_ev": 3.034, "hole_barrier_ev": 1.319, "r2scan_gap_at_one_k_point_ev": 0.081}, "mean_of_all_stacks": {"electron_barrier_ev": 2.109, "hole_barrier_ev": 2.244, "percent_with_a_gap": 80.0}, "partly_crystallised": false, "strongest_bragg_peak_of_the_cations": 0.207, "mean_atom_of_the_channel_faces": {"bonds_to_insulator_anions": 1.938, "bonds_to_insulator_cations": 0.0, "bonds_along_the_face": 0.0, "share_with_under_four_bonds": 0.062}, "largest_force_left_ev_angstrom": 0.119, "quench_ps": 13.8, "structure_from_learned_potential": {"lattice_angstrom": [[11.361, 0.0, 0.0], [0.0, 11.361, 0.0], [0.0, 0.0, 36.181]], "sites_fractional": [["Ge", 0.0347, 0.0191, 0.3937], ["Ge", 0.2462, 0.2417, 0.4043], ["Ge", 0.9836, 0.4786, 0.3925], ["Ge", 0.2806, 0.7738, 0.3953], ["Ge", 0.4943, 0.9827, 0.3917], ["Ge", 0.7686, 0.2596, 0.3909], ["Ge", 0.5235, 0.5146, 0.3939], ["Ge", 0.7413, 0.7262, 0.387], ["Ge", 0.1363, 0.366, 0.3575], ["Ge", 0.3698, 0.1294, 0.3574], ["Ge", 0.1392, 0.8777, 0.3539], ["Ge", 0.3813, 0.6269, 0.3549], ["Ge", 0.6268, 0.3728, 0.3532], ["Ge", 0.8852, 0.1208, 0.3537], ["Ge", 0.6263, 0.8705, 0.3513], ["Ge", 0.8812, 0.6157, 0.3504], ["Ge", 0.0048, 0.2525, 0.3151], ["Ge", 0.2555, 0.0047, 0.3143], ["Ge", 0.0046, 0.7531, 0.3154], ["Ge", 0.2505, 0.5007, 0.3168], ["Ge", 0.4973, 0.2478, 0.3159], ["Ge", 0.7527, 0.0004, 0.3149], ["Ge", 0.4995, 0.7488, 0.3134], ["Ge", 0.7491, 0.4974, 0.313], ["Ge", 0.125, 0.125, 0.2747], ["Ge", 0.375, 0.375, 0.2747], ["Ge", 0.125, 0.625, 0.2747], ["Ge", 0.375, 0.875, 0.2747], ["Ge", 0.625, 0.125, 0.2747], ["Ge", 0.875, 0.375, 0.2747], ["Ge", 0.625, 0.625, 0.2747], ["Ge", 0.875, 0.875, 0.2747], ["Ge", 0.0, 0.0, 0.2355], ["Ge", 0.25, 0.25, 0.2355], ["Ge", 0.0, 0.5, 0.2355], ["Ge", 0.25, 0.75, 0.2355], ["Ge", 0.5, 0.0, 0.2355], ["Ge", 0.75, 0.25, 0.2355], ["Ge", 0.5, 0.5, 0.2355], ["Ge", 0.75, 0.75, 0.2355], ["Ge", 0.125, 0.375, 0.1962], ["Ge", 0.375, 0.125, 0.1962], ["Ge", 0.125, 0.875, 0.1962], ["Ge", 0.375, 0.625, 0.1962], ["Ge", 0.625, 0.375, 0.1962], ["Ge", 0.875, 0.125, 0.1962], ["Ge", 0.625, 0.875, 0.1962], ["Ge", 0.875, 0.625, 0.1962], ["Ge", 0.0, 0.25, 0.157], ["Ge", 0.25, 0.0, 0.157], ["Ge", 0.0, 0.75, 0.157], ["Ge", 0.25, 0.5, 0.157], ["Ge", 0.5, 0.25, 0.157], ["Ge", 0.75, 0.0, 0.157], ["Ge", 0.5, 0.75, 0.157], ["Ge", 0.75, 0.5, 0.157], ["Ge", 0.125, 0.125, 0.1177], ["Ge", 0.375, 0.375, 0.1177], ["Ge", 0.125, 0.625, 0.1177], ["Ge", 0.375, 0.875, 0.1177], ["Ge", 0.625, 0.125, 0.1177], ["Ge", 0.875, 0.375, 0.1177], ["Ge", 0.625, 0.625, 0.1177], ["Ge", 0.875, 0.875, 0.1177], ["Ge", 0.9971, 0.003, 0.0756], ["Ge", 0.2526, 0.2452, 0.0759], ["Ge", 0.0055, 0.4933, 0.078], ["Ge", 0.246, 0.7575, 0.0779], ["Ge", 0.4961, 0.0055, 0.0787], ["Ge", 0.7466, 0.254, 0.0793], ["Ge", 0.5028, 0.5005, 0.0772], ["Ge", 0.7492, 0.7504, 0.0772], ["Ge", 0.1232, 0.3625, 0.0355], ["Ge", 0.382, 0.1271, 0.0348], ["Ge", 0.1261, 0.8826, 0.0344], ["Ge", 0.3789, 0.6352, 0.0412], ["Ge", 0.6328, 0.3774, 0.037], ["Ge", 0.8635, 0.132, 0.0388], ["Ge", 0.6184, 0.8819, 0.0404], ["Ge", 0.8841, 0.6246, 0.0407], ["Ge", 0.9697, 0.2591, 0.9949], ["Ge", 0.2717, 0.9869, 0.9935], ["Ge", 0.0219, 0.7266, 0.9988], ["Ge", 0.2439, 0.5154, 0.0054], ["Ge", 0.5258, 0.244, 0.9949], ["Ge", 0.7213, 0.0217, 0.0009], ["Ge", 0.4811, 0.7802, 0.9993], ["Ge", 0.7824, 0.4864, 0.9998], ["O", 0.4829, 0.9808, 0.8854], ["O", 0.0442, 0.8533, 0.7327], ["O", 0.9743, 0.8234, 0.8201], ["Ca", 0.9327, 0.7551, 0.6139], ["O", 0.1379, 0.0746, 0.8172], ["O", 0.1245, 0.1352, 0.4138], ["O", 0.2778, 0.0829, 0.7168], ["Ca", 0.9805, 0.542, 0.9311], ["O", 0.2414, 0.4715, 0.5001], ["Ca", 0.7536, 0.23, 0.768], ["O", 0.887, 0.0578, 0.5026], ["Ca", 0.4728, 0.7085, 0.6802], ["O", 0.7625, 0.0783, 0.5743], ["O", 0.4676, 0.0665, 0.5055], ["Ca", 0.434, 0.1991, 0.748], ["Ca", 0.0496, 0.1318, 0.4796], ["O", 0.7712, 0.1301, 0.8944], ["Ca", 0.9398, 0.2371, 0.6896], ["Ca", 0.0579, 0.4908, 0.4954], ["O", 0.9482, 0.2392, 0.5842], ["O", 0.7325, 0.5534, 0.9593], ["Ca", 0.2647, 0.6617, 0.9325], ["Ca", 0.3841, 0.9209, 0.6182], ["Ca", 0.1457, 0.1686, 0.7584], ["Ca", 0.5708, 0.1799, 0.6652], ["O", 0.8879, 0.4087, 0.6561], ["O", 0.3346, 0.1127, 0.596], ["O", 0.8111, 0.8681, 0.6519], ["Ca", 0.6974, 0.7096, 0.7471], ["Ca", 0.2743, 0.4293, 0.7295], ["Ca", 0.058, 0.455, 0.8524], ["O", 0.962, 0.733, 0.9543], ["Ca", 0.3252, 0.4197, 0.9054], ["O", 0.0531, 0.6073, 0.5853], ["Ca", 0.9398, 0.1514, 0.8339], ["O", 0.7938, 0.9495, 0.9647], ["O", 0.725, 0.8079, 0.8874], ["O", 0.634, 0.6246, 0.4075], ["O", 0.4296, 0.6058, 0.9039], ["Ca", 0.475, 0.4408, 0.6544], ["O", 0.0077, 0.542, 0.4351], ["Ca", 0.1397, 0.1759, 0.5871], ["Ca", 0.2997, 0.2907, 0.4978], ["Sc", 0.8793, 0.0482, 0.9241], ["O", 0.7949, 0.8771, 0.7353], ["O", 0.3292, 0.4975, 0.9655], ["O", 0.9634, 0.307, 0.4994], ["Ca", 0.1465, 0.9539, 0.685], ["O", 0.4672, 0.4652, 0.4351], ["Ca", 0.2605, 0.5598, 0.6085], ["O", 0.0075, 0.0129, 0.8901], ["O", 0.982, 0.8996, 0.5772], ["O", 0.7606, 0.9766, 0.8153], ["O", 0.5003, 0.103, 0.8031], ["O", 0.7286, 0.2149, 0.435], ["Ca", 0.8238, 0.3193, 0.8885], ["O", 0.699, 0.8665, 0.4909], ["O", 0.5524, 0.9837, 0.6537], ["O", 0.748, 0.7482, 0.5814], ["Ca", 0.0002, 0.4411, 0.7459], ["Ca", 0.7846, 0.9837, 0.4518], ["Ca", 0.431, 0.9599, 0.7064], ["Ca", 0.1106, 0.9194, 0.8493], ["O", 0.5758, 0.0226, 0.4303], ["Ca", 0.0209, 0.6878, 0.7745], ["O", 0.2951, 0.8201, 0.5666], ["O", 0.1178, 0.3144, 0.713], ["Ca", 0.574, 0.1212, 0.5604], ["Ca", 0.5651, 0.2021, 0.4763], ["Ca", 0.7642, 0.7569, 0.9447], ["O", 0.1581, 0.534, 0.9016], ["Ca", 0.8071, 0.3726, 0.4709], ["O", 0.7076, 0.26, 0.5171], ["O", 0.0751, 0.1107, 0.6516], ["O", 0.4173, 0.3001, 0.6923], ["O", 0.5681, 0.2881, 0.6131], ["Ca", 0.7191, 0.9918, 0.6913], ["Sc", 0.7905, 0.4927, 0.692], ["O", 0.8697, 0.6329, 0.7177], ["O", 0.3089, 0.2336, 0.8874], ["O", 0.8091, 0.7784, 0.4265], ["Ca", 0.8498, 0.6101, 0.5448], ["O", 0.1883, 0.1463, 0.523], ["Ca", 0.6495, 0.5955, 0.6123], ["Ca", 0.6195, 0.4225, 0.5419], ["O", 0.1355, 0.6181, 0.9851], ["O", 0.8074, 0.3769, 0.7312], ["O", 0.7748, 0.4721, 0.5828], ["O", 0.5315, 0.7525, 0.6236], ["O", 0.5369, 0.8144, 0.7325], ["O", 0.4924, 0.3078, 0.952], ["O", 0.8832, 0.5056, 0.8806], ["Ca", 0.3492, 0.5936, 0.4694], ["Sc", 0.8581, 0.193, 0.5364], ["Ca", 0.7699, 0.2937, 0.6139], ["O", 0.2915, 0.2912, 0.7791], ["O", 0.2484, 0.0592, 0.952], ["O", 0.9968, 0.6852, 0.5057], ["Ca", 0.6283, 0.0764, 0.8529], ["O", 0.9788, 0.1772, 0.9538], ["O", 0.8949, 0.3918, 0.9777], ["O", 0.8685, 0.3758, 0.4053], ["O", 0.5379, 0.9279, 0.5729], ["O", 0.6006, 0.1036, 0.7283], ["O", 0.0115, 0.2784, 0.8733], ["O", 0.2079, 0.3623, 0.61], ["Ca", 0.3223, 0.0132, 0.542], ["Ca", 0.2346, 0.227, 0.6696], ["Ca", 0.7985, 0.5057, 0.824], ["Ca", 0.9081, 0.0451, 0.6184], ["O", 0.6302, 0.5515, 0.6755], ["Ca", 0.5109, 0.9007, 0.4792], ["O", 0.3276, 0.5645, 0.6713], ["O", 0.3139, 0.8433, 0.6745], ["Sc", 0.6462, 0.8768, 0.6132], ["O", 0.466, 0.3035, 0.527], ["Sc", 0.802, 0.8169, 0.8376], ["Ca", 0.0033, 0.4258, 0.6054], ["O", 0.0462, 0.7757, 0.6626], ["O", 0.3934, 0.8746, 0.4123], ["Ca", 0.5285, 0.7948, 0.8952], ["Ca", 0.6081, 0.9621, 0.7729], ["O", 0.6133, 0.1176, 0.9794], ["O", 0.4579, 0.5241, 0.5906], ["O", 0.936, 0.1539, 0.7615], ["O", 0.481, 0.7082, 0.4961], ["Ca", 0.1896, 0.6912, 0.6947], ["Ca", 0.1281, 0.1677, 0.9082], ["Ca", 0.1089, 0.7705, 0.551], ["Ca", 0.0057, 0.7443, 0.4483], ["Ca", 0.6665, 0.6804, 0.4722], ["O", 0.7341, 0.6919, 0.8067], ["Sc", 0.9141, 0.7957, 0.6981], ["Ca", 0.4225, 0.1169, 0.9229], ["O", 0.1492, 0.5762, 0.7422], ["O", 0.7745, 0.2953, 0.827], ["O", 0.5589, 0.7368, 0.9597], ["Ca", 0.3912, 0.3134, 0.584], ["O", 0.7834, 0.1536, 0.6607], ["O", 0.9868, 0.9576, 0.435], ["O", 0.9739, 0.5155, 0.8008], ["Ca", 0.4687, 0.733, 0.5586], ["Ca", 0.9288, 0.9589, 0.7719], ["O", 0.737, 0.5283, 0.5013], ["Ca", 0.5309, 0.5322, 0.9506], ["O", 0.3578, 0.8573, 0.9778], ["Ca", 0.8127, 0.913, 0.5404], ["Ca", 0.323, 0.1666, 0.828], ["O", 0.2161, 0.719, 0.4349]]}, "structure_after_r2scan": {"lattice_angstrom": [[11.361, 0.0, 0.0], [0.0, 11.361, 0.0], [0.0, 0.0, 36.181]], "sites_fractional": [["Ge", 0.0244, 0.0167, 0.3948], ["Ge", 0.2385, 0.2368, 0.4066], ["Ge", 0.9746, 0.475, 0.3938], ["Ge", 0.2687, 0.7687, 0.3954], ["Ge", 0.4861, 0.9757, 0.3963], ["Ge", 0.7592, 0.26, 0.3906], ["Ge", 0.5171, 0.5123, 0.3936], ["Ge", 0.7349, 0.7224, 0.3885], ["Ge", 0.1317, 0.3647, 0.3576], ["Ge", 0.3682, 0.127, 0.3582], ["Ge", 0.1319, 0.8773, 0.354], ["Ge", 0.3749, 0.6247, 0.3547], ["Ge", 0.6214, 0.3731, 0.3522], ["Ge", 0.8786, 0.1207, 0.354], ["Ge", 0.6219, 0.8708, 0.3526], ["Ge", 0.877, 0.6156, 0.3504], ["Ge", 0.002, 0.2511, 0.3156], ["Ge", 0.2543, 0.003, 0.315], ["Ge", 0.0019, 0.7512, 0.3151], ["Ge", 0.247, 0.498, 0.3163], ["Ge", 0.4945, 0.2446, 0.3155], ["Ge", 0.7494, 0.9982, 0.315], ["Ge", 0.4969, 0.7475, 0.3142], ["Ge", 0.747, 0.4962, 0.3131], ["Ge", 0.125, 0.125, 0.2747], ["Ge", 0.375, 0.375, 0.2747], ["Ge", 0.125, 0.625, 0.2747], ["Ge", 0.375, 0.875, 0.2747], ["Ge", 0.625, 0.125, 0.2747], ["Ge", 0.875, 0.375, 0.2747], ["Ge", 0.625, 0.625, 0.2747], ["Ge", 0.875, 0.875, 0.2747], ["Ge", 0.0, 0.0, 0.2355], ["Ge", 0.25, 0.25, 0.2355], ["Ge", 0.0, 0.5, 0.2355], ["Ge", 0.25, 0.75, 0.2355], ["Ge", 0.5, 0.0, 0.2355], ["Ge", 0.75, 0.25, 0.2355], ["Ge", 0.5, 0.5, 0.2355], ["Ge", 0.75, 0.75, 0.2355], ["Ge", 0.125, 0.375, 0.1962], ["Ge", 0.375, 0.125, 0.1962], ["Ge", 0.125, 0.875, 0.1962], ["Ge", 0.375, 0.625, 0.1962], ["Ge", 0.625, 0.375, 0.1962], ["Ge", 0.875, 0.125, 0.1962], ["Ge", 0.625, 0.875, 0.1962], ["Ge", 0.875, 0.625, 0.1962], ["Ge", 0.0, 0.25, 0.157], ["Ge", 0.25, 0.0, 0.157], ["Ge", 0.0, 0.75, 0.157], ["Ge", 0.25, 0.5, 0.157], ["Ge", 0.5, 0.25, 0.157], ["Ge", 0.75, 0.0, 0.157], ["Ge", 0.5, 0.75, 0.157], ["Ge", 0.75, 0.5, 0.157], ["Ge", 0.125, 0.125, 0.1177], ["Ge", 0.375, 0.375, 0.1177], ["Ge", 0.125, 0.625, 0.1177], ["Ge", 0.375, 0.875, 0.1177], ["Ge", 0.625, 0.125, 0.1177], ["Ge", 0.875, 0.375, 0.1177], ["Ge", 0.625, 0.625, 0.1177], ["Ge", 0.875, 0.875, 0.1177], ["Ge", 0.9986, 0.0018, 0.0766], ["Ge", 0.2512, 0.2471, 0.0762], ["Ge", 0.0049, 0.4934, 0.0781], ["Ge", 0.2459, 0.7571, 0.0778], ["Ge", 0.496, 0.0056, 0.0794], ["Ge", 0.7482, 0.2523, 0.0801], ["Ge", 0.5014, 0.5016, 0.078], ["Ge", 0.7488, 0.7499, 0.0781], ["Ge", 0.1217, 0.3639, 0.0349], ["Ge", 0.3824, 0.1285, 0.0358], ["Ge", 0.1252, 0.8834, 0.0344], ["Ge", 0.3772, 0.633, 0.0407], ["Ge", 0.6321, 0.3772, 0.0393], ["Ge", 0.8657, 0.1292, 0.04], ["Ge", 0.6179, 0.88, 0.0414], ["Ge", 0.8805, 0.623, 0.0413], ["Ge", 0.9655, 0.2594, 0.9958], ["Ge", 0.2718, 0.9913, 0.9947], ["Ge", 0.018, 0.726, 0.0002], ["Ge", 0.2416, 0.5161, 0.0041], ["Ge", 0.5304, 0.2426, 0.9974], ["Ge", 0.7235, 0.0186, 0.0028], ["Ge", 0.4785, 0.7809, 0.0002], ["Ge", 0.7757, 0.4861, 0.001], ["O", 0.4798, 0.9995, 0.8866], ["O", 0.0121, 0.8569, 0.734], ["O", 0.9473, 0.8354, 0.8204], ["Ca", 0.908, 0.7539, 0.6162], ["O", 0.1294, 0.0883, 0.8222], ["O", 0.1155, 0.1321, 0.4142], ["O", 0.2418, 0.083, 0.7181], ["Ca", 0.9742, 0.5428, 0.9321], ["O", 0.2201, 0.4448, 0.4936], ["Ca", 0.7253, 0.2389, 0.7756], ["O", 0.8601, 0.0549, 0.5033], ["Ca", 0.4438, 0.7121, 0.678], ["O", 0.7086, 0.0353, 0.5795], ["O", 0.4169, 0.0805, 0.5018], ["Ca", 0.4063, 0.2047, 0.7459], ["Ca", 0.0225, 0.1271, 0.4797], ["O", 0.7769, 0.1294, 0.8936], ["Ca", 0.902, 0.2336, 0.6928], ["Ca", 0.0387, 0.4804, 0.4968], ["O", 0.9035, 0.2267, 0.5858], ["O", 0.7203, 0.5516, 0.9614], ["Ca", 0.2517, 0.6731, 0.932], ["Ca", 0.3482, 0.9141, 0.6172], ["Ca", 0.1197, 0.1732, 0.7616], ["Ca", 0.5322, 0.1722, 0.6632], ["O", 0.8531, 0.4041, 0.6592], ["O", 0.3002, 0.1079, 0.5954], ["O", 0.7931, 0.8651, 0.6544], ["Ca", 0.6633, 0.7115, 0.7485], ["Ca", 0.2407, 0.4342, 0.7308], ["Ca", 0.0351, 0.464, 0.8522], ["O", 0.955, 0.7328, 0.9564], ["Ca", 0.307, 0.439, 0.8997], ["O", 0.0185, 0.5982, 0.5869], ["Ca", 0.9266, 0.1565, 0.837], ["O", 0.7918, 0.9468, 0.9659], ["O", 0.7122, 0.8108, 0.8892], ["O", 0.6281, 0.6199, 0.4073], ["O", 0.4161, 0.6202, 0.9038], ["Ca", 0.445, 0.4433, 0.6554], ["O", 0.9963, 0.5388, 0.4363], ["Ca", 0.1021, 0.1622, 0.5895], ["Ca", 0.2803, 0.2616, 0.4997], ["Sc", 0.8783, 0.0467, 0.9252], ["O", 0.7598, 0.8788, 0.736], ["O", 0.3177, 0.4994, 0.9624], ["O", 0.9303, 0.3036, 0.5005], ["Ca", 0.1126, 0.9533, 0.6855], ["O", 0.4641, 0.4617, 0.435], ["Ca", 0.2146, 0.5525, 0.6154], ["O", 0.0078, 0.0106, 0.8927], ["O", 0.9626, 0.8996, 0.5797], ["O", 0.7309, 0.9817, 0.8153], ["O", 0.4967, 0.13, 0.8021], ["O", 0.7051, 0.2172, 0.4333], ["Ca", 0.8124, 0.3234, 0.8928], ["O", 0.6844, 0.8543, 0.4934], ["O", 0.5196, 0.9794, 0.6469], ["O", 0.7271, 0.7492, 0.5812], ["Ca", 0.9654, 0.4451, 0.7477], ["Ca", 0.7652, 0.9697, 0.4534], ["Ca", 0.3951, 0.961, 0.706], ["Ca", 0.0949, 0.9216, 0.8474], ["O", 0.5604, 0.0104, 0.4365], ["Ca", 0.9837, 0.6917, 0.7762], ["O", 0.2577, 0.8127, 0.5676], ["O", 0.0823, 0.3155, 0.7161], ["Ca", 0.5339, 0.1255, 0.5619], ["Ca", 0.5423, 0.197, 0.4743], ["Ca", 0.7578, 0.7545, 0.9445], ["O", 0.1438, 0.5489, 0.8997], ["Ca", 0.7761, 0.3731, 0.471], ["O", 0.6763, 0.251, 0.5182], ["O", 0.0364, 0.1097, 0.654], ["O", 0.3828, 0.2983, 0.6904], ["O", 0.5364, 0.2847, 0.6115], ["Ca", 0.6756, 0.977, 0.6888], ["Sc", 0.7569, 0.4914, 0.6949], ["O", 0.8361, 0.6307, 0.7207], ["O", 0.3019, 0.2484, 0.8879], ["O", 0.7995, 0.7733, 0.4284], ["Ca", 0.8236, 0.6043, 0.5458], ["O", 0.149, 0.1364, 0.5251], ["Ca", 0.6305, 0.6056, 0.6143], ["Ca", 0.5911, 0.4159, 0.5448], ["O", 0.1322, 0.6206, 0.986], ["O", 0.7722, 0.376, 0.7345], ["O", 0.7442, 0.4695, 0.5848], ["O", 0.5004, 0.7523, 0.6192], ["O", 0.505, 0.8158, 0.7311], ["O", 0.4968, 0.3091, 0.9554], ["O", 0.8659, 0.5122, 0.8843], ["Ca", 0.3312, 0.5782, 0.4687], ["Sc", 0.8327, 0.1948, 0.5351], ["Ca", 0.735, 0.2938, 0.6178], ["O", 0.2684, 0.2977, 0.7793], ["O", 0.2466, 0.065, 0.9538], ["O", 0.976, 0.6769, 0.5065], ["Ca", 0.6205, 0.0989, 0.8528], ["O", 0.9769, 0.1789, 0.955], ["O", 0.8871, 0.3906, 0.9794], ["O", 0.8597, 0.373, 0.4065], ["O", 0.4889, 0.9207, 0.5628], ["O", 0.5483, 0.0875, 0.7233], ["O", 0.9999, 0.2884, 0.8759], ["O", 0.1642, 0.354, 0.6131], ["Ca", 0.2846, 0.0032, 0.5423], ["Ca", 0.195, 0.2291, 0.6717], ["Ca", 0.7686, 0.5144, 0.8291], ["Ca", 0.8677, 0.0394, 0.6214], ["O", 0.601, 0.5545, 0.6759], ["Ca", 0.4977, 0.8977, 0.4964], ["O", 0.2969, 0.5643, 0.6754], ["O", 0.2817, 0.8433, 0.6735], ["Sc", 0.6108, 0.8879, 0.6032], ["O", 0.438, 0.2986, 0.5311], ["Sc", 0.7768, 0.8254, 0.838], ["Ca", 0.964, 0.418, 0.6071], ["O", 0.0189, 0.7616, 0.6654], ["O", 0.3802, 0.8685, 0.4114], ["Ca", 0.5188, 0.8128, 0.8972], ["Ca", 0.5794, 0.9689, 0.7722], ["O", 0.6206, 0.1198, 0.9823], ["O", 0.4071, 0.5184, 0.5939], ["O", 0.9095, 0.1615, 0.7697], ["O", 0.4558, 0.6984, 0.4984], ["Ca", 0.1637, 0.6962, 0.6995], ["Ca", 0.1229, 0.1715, 0.9061], ["Ca", 0.0788, 0.7616, 0.5533], ["Ca", 0.9939, 0.7381, 0.45], ["Ca", 0.6383, 0.6736, 0.4734], ["O", 0.7086, 0.6982, 0.8083], ["Sc", 0.884, 0.7932, 0.6995], ["Ca", 0.4142, 0.1343, 0.9235], ["O", 0.1161, 0.5788, 0.7458], ["O", 0.7467, 0.3026, 0.8336], ["O", 0.5545, 0.7383, 0.9606], ["Ca", 0.3515, 0.3135, 0.5867], ["O", 0.7452, 0.1501, 0.6629], ["O", 0.9726, 0.9574, 0.4359], ["O", 0.9394, 0.5201, 0.8031], ["Ca", 0.4198, 0.7086, 0.5612], ["Ca", 0.8923, 0.9641, 0.7716], ["O", 0.7074, 0.5216, 0.503], ["Ca", 0.5192, 0.5356, 0.9489], ["O", 0.3564, 0.8609, 0.9797], ["Ca", 0.8023, 0.9045, 0.5413], ["Ca", 0.3143, 0.1809, 0.8281], ["O", 0.2026, 0.7115, 0.4343]]}, "definitions": "The barrier for holes is the channel's valence edge less the insulator's, and that for electrons is the insulator's conduction edge less the channel's. By our own rule, the glass's valence edge passes over one filled level for every 20 anions, which in oxides usually puts it 0.2 to 0.7 eV under the highest, and with nitrogen can put it further. Its conduction edge passes over up to as many empty levels that are spread over fewer than ten atoms.", "run_times": ["r²SCAN and HSE06 on the channel's crystal in our DFT code (8 atoms): 44 s on 16 vCPUs (Intel Xeon).", "melt, quench and vibrations of the glass with PET-MAD, 6 runs (115 atoms): 2,684 to 2,909 s each on 4 vCPUs (AMD EPYC).", "r²SCAN relaxation of the glass in our DFT code, 6 runs (115 atoms): 146 to 559 s each on 16 vCPUs (AMD EPYC, Intel Xeon).", "levels of the glass in our DFT code, once with HSE06 and twice with dielectric-dependent PBE0, 6 runs (115 atoms): 338 to 557 s each on 16 vCPUs (AMD EPYC, Intel Xeon).", "melt and quench of the insulator on the channel with PET-MAD, 10 runs (237 atoms): 529 to 1,147 s each on 16 vCPUs (AMD EPYC, Intel Xeon).", "r²SCAN relaxation of the stack in our DFT code, 10 runs (237 atoms): 375 to 648 s each on 16 vCPUs (AMD EPYC, Intel Xeon)."]}